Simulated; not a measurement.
{"formula": "Ni3Ru2Ir4", "space_group": "C2/m", "property": "Bader charges", "method": {"name": "r²SCAN, with Bader's analysis of the density", "program": "our DFT code", "known_error": "In our tests on over 100 crystals, our DFT code's and VASP's mean charges of an element differed by 0.01 e in the median, and by about 0.3 e at most, in perchlorates, where our DFT code's match a calculation with all the electrons."}, "notes": ["Sites are numbered by element in the order of the structure's list, and are given only where an element's atoms differ by 0.05 e or more.", "A Bader charge is not an oxidation state: in a salt it's usually smaller, and in an alloy it also counts how the atoms share the space.", "Our own script averages the atoms' charges, and gives any maximum of the density on a bond between two like atoms of a non-metal or metalloid to those atoms.", "Electrons between the atoms, as in an electride, count as an atom's unless the density has a maximum there.", "The values leave out spin–orbit coupling."], "values": {"mean_charges_e": {"Ni": 0.21, "Ru": 0.25, "Ir": -0.28}, "charges_of_unlike_sites_e": {"Ir1": -0.31, "Ir2": -0.25}, "mean_basin_volumes_Å3": {"Ni": 9.8, "Ru": 13.1, "Ir": 15.1}}, "structure": {"cell": {"a": 8.433, "b": 3.704, "c": 7.882, "beta": 109.43}, "sites": [["Ni", "2a", 0, 0, 0], ["Ni", "4i", 0.3324, 0, 0.4431], ["Ru", "4i", 0.3324, 0, 0.775], ["Ir", "4i", 0.0064, 0, 0.3407], ["Ir", "4i", 0.3359, 0, 0.1112]], "relaxed_in": "r²SCAN", "starting_structure": "a calculated one from the Alexandria database"}, "ground_state": {"method": "r²SCAN", "program": "our DFT code", "energy_above_hull_meV_per_atom": 57, "magnetic_order": "none"}, "run_times": {"this_property": ["Our DFT code, r²SCAN single point with Bader charges (9 atoms, 800 k-points): 28 s on 16 vCPUs (AMD EPYC)."]}}